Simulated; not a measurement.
{"formula": "MgGa2Te2Se2", "space_group": "P1", "property": "band gap", "method": {"name": "HSE06, without phonons or spin–orbit coupling, but for the values that name the coupling", "program": "dft", "known_error": "In our tests on 150 semiconductors to which it gave 1 to 4 eV, HSE06 missed the measured gap by 0.3 eV on average, and was up to about 1 eV too narrow in ionic ones."}, "notes": ["HSE06's band edges were sought on its k-mesh, at points where the ground state's bands lie at or near their edges, and where its own levels pointed to a narrower gap. So a place that symmetry doesn't fix is usually taken from those bands, and is only rough.", "The change that spin–orbit coupling makes to the gap is from HSE06 made self-consistent with it.", "In our tests on 16 gaps under 4 eV, HSE06 with the coupling was 0.2 eV narrower than measured on average, and it can be 1 eV narrower in an ionic crystal.", "Coordinates of k are in the reciprocal axes of the conventional cell."], "values": {"band_gap_eV": 2.48, "gap_type": "indirect, but nearly direct", "valence_top_at": "near k = (0.01, 0.22, 0.09)", "conduction_bottom_at": "Γ", "least_direct_gap_eV": 2.5, "least_direct_gap_at": "Γ", "band_gap_with_spin_orbit_eV": 2.33, "gap_type_with_spin_orbit": "direct, or nearly so", "least_direct_gap_with_spin_orbit_eV": 2.33}, "structure": {"cell": {"a": 5.917, "b": 5.981, "c": 6.946, "alpha": 114.32, "beta": 114.44, "gamma": 90.2}, "sites": [["Mg", "1a", 0, 0, 0], ["Ga", "1a", 0.2718, 0.7746, 0.497], ["Ga", "1a", 0.4998, 0.5415, 0.995], ["Te", "1a", 0.1136, 0.16, 0.7195], ["Te", "1a", 0.8678, 0.4167, 0.2758], ["Se", "1a", 0.4026, 0.8986, 0.2599], ["Se", "1a", 0.613, 0.6293, 0.7308]], "relaxed_in": "r²SCAN+rVV10", "starting_structure": "a calculated one from the Open Quantum Materials Database"}, "ground_state": {"method": "r²SCAN+rVV10", "program": "dft", "energy_above_hull_meV_per_atom": 37, "band_gap_eV": 2.1, "band_gap_with_spin_orbit_eV": 1.96, "magnetic_order": "none"}, "run_times": {"this_property": ["HSE06 single point with band energies, 2 runs (7 atoms): 13 s (3×3×3 k-mesh, bands at 2 k-points) and 27 s (4×4×4 k-mesh, bands at 5 k-points) on 16 vCPUs (AMD EPYC).", "HSE06+SOC single point with band energies (7 atoms, 3×3×3 k-mesh, bands at 2 k-points): 1.9 min on 16 vCPUs (AMD EPYC).", "Together these used 41 vCPU-minutes."]}}